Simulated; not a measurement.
{"material": "amorphous Mg₀.₅Si₀.₅O₁.₀₉N₀.₂₇ on GaN", "family": "amorphous insulators on GaN and silicon carbide", "design": {"channel": "GaN", "host": "Mg", "guest": "Si", "share": 0.5, "nitrogen": 0.2}, "what": "one periodic stack of amorphous Mg₀.₅Si₀.₅O₁.₀₉N₀.₂₇ and GaN(0001), with two interfaces", "formula": "Ga120Mg28H18N136O69Si28", "method": "Quenched from the melt with the learned potential PET-MAD, and partly relaxed in r²SCAN with the channel's inner planes held. The barriers use this stack's line-up, HSE06 edges for the channel, and dielectric-dependent PBE0 edges for the vibrating glass. The channel is two mirrored halves, whose backs are capped with hydrogen and face each other across a gap.", "check_against_measurements": {"summary": "Barriers for holes were compared with 18 photoemission values from three groups, mostly of simple oxides on GaN. A change of insulator within one group's values was 0.63 eV off, against 1.03 eV for predicting no change, but among the metal oxides alone it was hardly better than predicting no change. Barriers for electrons failed the same check (1.6 eV off, no better than no change), and oxynitrides, the interface's own dipole and the other properties are unchecked.", "properties": {"barrier for holes": {"bar": "missed, with an error in a change of 0.63 eV, where 0.5 was allowed and predicting no change gives 1.03", "least_change_taken_as_resolved": "0.65 eV"}}, "failed": {"barrier for electrons": "an error in a change of 1.63 eV, against a bar of 0.50 and 1.60 for predicting no change"}}, "known_limit": "Against 12 measured cases on GaN and SiC, ten of this method's conduction edges were within about 0.8 eV, as often high as low. MgO's was about 3 eV too low, and that of an oxide of Al and Ti 1.5 eV too high. So a change in the barrier for electrons between insulators was no better than predicting none.", "caveats": ["By our own rule, a cell is partly crystallised if its cations' strongest Bragg peak is over half a perfect crystal's. Glassy ones have 0.15 to 0.4 of it, and some lie between.", "The hybrid's gaps of these glasses can miss those of real films by about 2 eV either way. Silica's is 9.9 eV against a measured 8.9 (Afanas'ev and Stesmans, 2000), and MgO's barriers on GaN are 2.3 eV for holes and 0.1 for electrons, against a measured 1.2 and 2.8 (Supardan and colleagues, 2019)."], "why_null": "On GaN, this method put the conduction edge about 3 eV too low for MgO, and 1.5 eV too high for an oxide of Al and Ti, so it gives no barrier for electrons for insulators like those.", "against_photoemission": "This very pair wasn't compared. In the check's MgO on GaN, the insulator's conduction edge over the channel's valence edge is 2.91 eV below one group's measured value, and the barrier for holes is 1.12 eV above one group's measured value. In the check's SiO₂ on GaN, the barrier for holes is within 0.1 eV of the median of 2 series of measurements (whose values span 1.2 eV). Nitrogen moves the valence edge, and this design may miss by another amount.", "quench_ps": 13.8, "partly_crystallised": false, "strongest_bragg_peak_of_the_cations": 0.232, "barriers_ev": {"electrons": null, "holes": 0.098}, "r2scan_gap_at_one_k_point_ev": 0.644, "largest_force_left_ev_angstrom": 0.032, "structure_from_learned_potential": {"lattice_angstrom": [[9.567, 5.524, 0.0], [-9.567, 5.524, 0.0], [0.0, 0.0, 48.05]], "sites_fractional": [["Ga", 0.0112, 0.5062, 0.581], ["Ga", 0.1723, 0.8362, 0.5824], ["Ga", 0.0039, 0.0025, 0.5816], ["Ga", 0.1761, 0.3457, 0.5824], ["Ga", 0.3417, 0.6749, 0.5857], ["Ga", 0.3382, 0.1695, 0.5829], ["Ga", 0.5031, 0.5073, 0.5852], ["Ga", 0.6799, 0.8384, 0.5876], ["Ga", 0.5037, 0.0015, 0.5845], ["Ga", 0.6629, 0.331, 0.5812], ["Ga", 0.8334, 0.6588, 0.5848], ["Ga", 0.8343, 0.1742, 0.5832], ["N", 0.1754, 0.6731, 0.5694], ["N", 0.338, 0.0034, 0.5696], ["N", 0.1722, 0.1734, 0.5713], ["N", 0.339, 0.5097, 0.5701], ["N", 0.5105, 0.837, 0.5723], ["N", 0.5004, 0.3392, 0.5702], ["N", 0.6732, 0.6707, 0.5715], ["N", 0.8382, 0.0068, 0.5709], ["N", 0.6664, 0.1655, 0.5695], ["N", 0.8368, 0.4953, 0.5699], ["N", 0.0008, 0.8314, 0.5715], ["N", 0.0046, 0.3351, 0.5696], ["Ga", 0.1688, 0.6678, 0.5293], ["Ga", 0.3345, 0.0005, 0.5295], ["Ga", 0.1678, 0.168, 0.5297], ["Ga", 0.3347, 0.5022, 0.5298], ["Ga", 0.5017, 0.8335, 0.531], ["Ga", 0.4998, 0.3348, 0.5296], ["Ga", 0.6674, 0.6676, 0.5307], ["Ga", 0.8325, 0.0001, 0.5301], ["Ga", 0.6662, 0.1657, 0.5293], ["Ga", 0.8337, 0.4996, 0.5294], ["Ga", 0.9995, 0.832, 0.53], ["Ga", 0.0001, 0.3329, 0.5292], ["N", 0.0, 0.5, 0.5166], ["N", 0.1667, 0.8333, 0.5166], ["N", 0.0, 0.0, 0.5166], ["N", 0.1667, 0.3333, 0.5166], ["N", 0.3333, 0.6667, 0.5166], ["N", 0.3333, 0.1667, 0.5166], ["N", 0.5, 0.5, 0.5166], ["N", 0.6667, 0.8333, 0.5166], ["N", 0.5, 0.0, 0.5166], ["N", 0.6667, 0.3333, 0.5166], ["N", 0.8333, 0.6667, 0.5166], ["N", 0.8333, 0.1667, 0.5166], ["Ga", 0.0, 0.5, 0.4758], ["Ga", 0.1667, 0.8333, 0.4758], ["Ga", 0.0, 0.0, 0.4758], ["Ga", 0.1667, 0.3333, 0.4758], ["Ga", 0.3333, 0.6667, 0.4758], ["Ga", 0.3333, 0.1667, 0.4758], ["Ga", 0.5, 0.5, 0.4758], ["Ga", 0.6667, 0.8333, 0.4758], ["Ga", 0.5, 0.0, 0.4758], ["Ga", 0.6667, 0.3333, 0.4758], ["Ga", 0.8333, 0.6667, 0.4758], ["Ga", 0.8333, 0.1667, 0.4758], ["N", 0.1667, 0.6667, 0.4625], ["N", 0.3333, 1.0, 0.4625], ["N", 0.1667, 0.1667, 0.4625], ["N", 0.3333, 0.5, 0.4625], ["N", 0.5, 0.8333, 0.4625], ["N", 0.5, 0.3333, 0.4625], ["N", 0.6667, 0.6667, 0.4625], ["N", 0.8333, 1.0, 0.4625], ["N", 0.6667, 0.1667, 0.4625], ["N", 0.8333, 0.5, 0.4625], ["N", 0.0, 0.8333, 0.4625], ["N", 1.0, 0.3333, 0.4625], ["Ga", 0.1667, 0.6667, 0.4218], ["Ga", 0.3333, 1.0, 0.4218], ["Ga", 0.1667, 0.1667, 0.4218], ["Ga", 0.3333, 0.5, 0.4218], ["Ga", 0.5, 0.8333, 0.4218], ["Ga", 0.5, 0.3333, 0.4218], ["Ga", 0.6667, 0.6667, 0.4218], ["Ga", 0.8333, 1.0, 0.4218], ["Ga", 0.6667, 0.1667, 0.4218], ["Ga", 0.8333, 0.5, 0.4218], ["Ga", 0.0, 0.8333, 0.4218], ["Ga", 1.0, 0.3333, 0.4218], ["N", 0.0, 0.5, 0.4084], ["N", 0.1667, 0.8333, 0.4084], ["N", 0.0, 0.0, 0.4084], ["N", 0.1667, 0.3333, 0.4084], ["N", 0.3333, 0.6667, 0.4084], ["N", 0.3333, 0.1667, 0.4084], ["N", 0.5, 0.5, 0.4084], ["N", 0.6667, 0.8333, 0.4084], ["N", 0.5, 0.0, 0.4084], ["N", 0.6667, 0.3333, 0.4084], ["N", 0.8333, 0.6667, 0.4084], ["N", 0.8333, 0.1667, 0.4084], ["Ga", 0.0, 0.5, 0.3677], ["Ga", 0.1667, 0.8333, 0.3677], ["Ga", 0.0, 0.0, 0.3677], ["Ga", 0.1667, 0.3333, 0.3677], ["Ga", 0.3333, 0.6667, 0.3677], ["Ga", 0.3333, 0.1667, 0.3677], ["Ga", 0.5, 0.5, 0.3677], ["Ga", 0.6667, 0.8333, 0.3677], ["Ga", 0.5, 0.0, 0.3677], ["Ga", 0.6667, 0.3333, 0.3677], ["Ga", 0.8333, 0.6667, 0.3677], ["Ga", 0.8333, 0.1667, 0.3677], ["N", 0.1667, 0.6667, 0.3544], ["N", 0.3333, 1.0, 0.3544], ["N", 0.1667, 0.1667, 0.3544], ["N", 0.3333, 0.5, 0.3544], ["N", 0.5, 0.8333, 0.3544], ["N", 0.5, 0.3333, 0.3544], ["N", 0.6667, 0.6667, 0.3544], ["N", 0.8333, 1.0, 0.3544], ["N", 0.6667, 0.1667, 0.3544], ["N", 0.8333, 0.5, 0.3544], ["N", 0.0, 0.8333, 0.3544], ["N", 1.0, 0.3333, 0.3544], ["H", 0.3333, 1.0, 0.3332], ["H", 0.1667, 0.1667, 0.3332], ["H", 0.3333, 0.5, 0.3332], ["H", 0.5, 0.8333, 0.3332], ["H", 0.6667, 0.6667, 0.3332], ["H", 0.6667, 0.1667, 0.3332], ["H", 0.8333, 0.5, 0.3332], ["H", 0.0, 0.8333, 0.3332], ["H", 1.0, 0.3333, 0.3332], ["Ga", 0.9976, 0.502, 0.0024], ["Ga", 0.163, 0.8306, 0.0014], ["Ga", 0.9886, 0.9978, 0.9971], ["Ga", 0.1717, 0.335, 0.9978], ["Ga", 0.3328, 0.6706, 0.9983], ["Ga", 0.326, 0.1612, 0.0005], ["Ga", 0.5005, 0.5056, 0.9999], ["Ga", 0.6608, 0.84, 0.0012], ["Ga", 0.4907, 1.0, 0.9987], ["Ga", 0.6644, 0.3299, 0.0016], ["Ga", 0.8297, 0.6617, 0.001], ["Ga", 0.8299, 0.1665, 0.0063], ["N", 0.1657, 0.6652, 0.0141], ["N", 0.3286, 0.9991, 0.0147], ["N", 0.1592, 0.1632, 0.0124], ["N", 0.3329, 0.503, 0.0128], ["N", 0.4955, 0.8359, 0.0138], ["N", 0.4961, 0.3332, 0.0117], ["N", 0.6684, 0.6737, 0.0127], ["N", 0.8286, 0.9995, 0.0146], ["N", 0.6601, 0.1612, 0.0141], ["N", 0.8294, 0.4987, 0.0153], ["N", 0.9938, 0.8325, 0.0119], ["N", 0.0011, 0.3335, 0.012], ["Ga", 0.168, 0.6672, 0.0544], ["Ga", 0.3333, 0.0, 0.0545], ["Ga", 0.1654, 0.166, 0.0532], ["Ga", 0.3332, 0.5009, 0.0535], ["Ga", 0.4988, 0.8336, 0.054], ["Ga", 0.4989, 0.3333, 0.0537], ["Ga", 0.667, 0.6676, 0.0541], ["Ga", 0.8333, 0.9985, 0.0551], ["Ga", 0.664, 0.165, 0.055], ["Ga", 0.833, 0.5003, 0.0551], ["Ga", 0.9995, 0.8338, 0.0535], ["Ga", 0.0023, 0.3346, 0.0544], ["N", 0.0, 0.5, 0.0674], ["N", 0.1667, 0.8333, 0.0674], ["N", 0.0, 0.0, 0.0674], ["N", 0.1667, 0.3333, 0.0674], ["N", 0.3333, 0.6667, 0.0674], ["N", 0.3333, 0.1667, 0.0674], ["N", 0.5, 0.5, 0.0674], ["N", 0.6667, 0.8333, 0.0674], ["N", 0.5, 0.0, 0.0674], ["N", 0.6667, 0.3333, 0.0674], ["N", 0.8333, 0.6667, 0.0674], ["N", 0.8333, 0.1667, 0.0674], ["Ga", 0.0, 0.5, 0.1081], ["Ga", 0.1667, 0.8333, 0.1081], ["Ga", 0.0, 0.0, 0.1081], ["Ga", 0.1667, 0.3333, 0.1081], ["Ga", 0.3333, 0.6667, 0.1081], ["Ga", 0.3333, 0.1667, 0.1081], ["Ga", 0.5, 0.5, 0.1081], ["Ga", 0.6667, 0.8333, 0.1081], ["Ga", 0.5, 0.0, 0.1081], ["Ga", 0.6667, 0.3333, 0.1081], ["Ga", 0.8333, 0.6667, 0.1081], ["Ga", 0.8333, 0.1667, 0.1081], ["N", 0.1667, 0.6667, 0.1214], ["N", 0.3333, 1.0, 0.1214], ["N", 0.1667, 0.1667, 0.1214], ["N", 0.3333, 0.5, 0.1214], ["N", 0.5, 0.8333, 0.1214], ["N", 0.5, 0.3333, 0.1214], ["N", 0.6667, 0.6667, 0.1214], ["N", 0.8333, 1.0, 0.1214], ["N", 0.6667, 0.1667, 0.1214], ["N", 0.8333, 0.5, 0.1214], ["N", 0.0, 0.8333, 0.1214], ["N", 1.0, 0.3333, 0.1214], ["Ga", 0.1667, 0.6667, 0.1622], ["Ga", 0.3333, 1.0, 0.1622], ["Ga", 0.1667, 0.1667, 0.1622], ["Ga", 0.3333, 0.5, 0.1622], ["Ga", 0.5, 0.8333, 0.1622], ["Ga", 0.5, 0.3333, 0.1622], ["Ga", 0.6667, 0.6667, 0.1622], ["Ga", 0.8333, 1.0, 0.1622], ["Ga", 0.6667, 0.1667, 0.1622], ["Ga", 0.8333, 0.5, 0.1622], ["Ga", 0.0, 0.8333, 0.1622], ["Ga", 1.0, 0.3333, 0.1622], ["N", 0.0, 0.5, 0.1755], ["N", 0.1667, 0.8333, 0.1755], ["N", 0.0, 0.0, 0.1755], ["N", 0.1667, 0.3333, 0.1755], ["N", 0.3333, 0.6667, 0.1755], ["N", 0.3333, 0.1667, 0.1755], ["N", 0.5, 0.5, 0.1755], ["N", 0.6667, 0.8333, 0.1755], ["N", 0.5, 0.0, 0.1755], ["N", 0.6667, 0.3333, 0.1755], ["N", 0.8333, 0.6667, 0.1755], ["N", 0.8333, 0.1667, 0.1755], ["Ga", 0.0, 0.5, 0.2162], ["Ga", 0.1667, 0.8333, 0.2162], ["Ga", 0.0, 0.0, 0.2162], ["Ga", 0.1667, 0.3333, 0.2162], ["Ga", 0.3333, 0.6667, 0.2162], ["Ga", 0.3333, 0.1667, 0.2162], ["Ga", 0.5, 0.5, 0.2162], ["Ga", 0.6667, 0.8333, 0.2162], ["Ga", 0.5, 0.0, 0.2162], ["Ga", 0.6667, 0.3333, 0.2162], ["Ga", 0.8333, 0.6667, 0.2162], ["Ga", 0.8333, 0.1667, 0.2162], ["N", 0.1667, 0.6667, 0.2295], ["N", 0.3333, 1.0, 0.2295], ["N", 0.1667, 0.1667, 0.2295], ["N", 0.3333, 0.5, 0.2295], ["N", 0.5, 0.8333, 0.2295], ["N", 0.5, 0.3333, 0.2295], ["N", 0.6667, 0.6667, 0.2295], ["N", 0.8333, 1.0, 0.2295], ["N", 0.6667, 0.1667, 0.2295], ["N", 0.8333, 0.5, 0.2295], ["N", 0.0, 0.8333, 0.2295], ["N", 1.0, 0.3333, 0.2295], ["H", 0.3333, 1.0, 0.2508], ["H", 0.1667, 0.1667, 0.2508], ["H", 0.3333, 0.5, 0.2508], ["H", 0.5, 0.8333, 0.2508], ["H", 0.6667, 0.6667, 0.2508], ["H", 0.6667, 0.1667, 0.2508], ["H", 0.8333, 0.5, 0.2508], ["H", 0.0, 0.8333, 0.2508], ["H", 1.0, 0.3333, 0.2508], ["O", 0.7627, 0.0931, 0.7647], ["Mg", 0.0451, 0.5569, 0.6922], ["O", 0.9845, 0.769, 0.875], ["N", 0.7153, 0.8567, 0.6269], ["Si", 0.4855, 0.8519, 0.9484], ["O", 0.5892, 0.7449, 0.6883], ["Si", 0.9175, 0.1561, 0.7776], ["Mg", 0.6013, 0.8177, 0.8317], ["Mg", 0.5714, 0.6774, 0.6476], ["O", 0.6584, 0.5587, 0.6644], ["O", 0.077, 0.7076, 0.7138], ["O", 0.5335, 0.5359, 0.7514], ["O", 0.1509, 0.4888, 0.6684], ["N", 0.8683, 0.5054, 0.6688], ["Mg", 0.3213, 0.2054, 0.6972], ["Si", 0.66, 0.9014, 0.7025], ["Mg", 0.5633, 0.5627, 0.7027], ["O", 0.3856, 0.1764, 0.8267], ["O", 0.5153, 0.8505, 0.9156], ["Mg", 0.2908, 0.2776, 0.843], ["N", 0.3522, 0.6913, 0.9592], ["O", 0.092, 0.8203, 0.788], ["O", 0.903, 0.2786, 0.8919], ["O", 0.9007, 0.0539, 0.6603], ["Si", 0.8845, 0.9242, 0.7417], ["O", 0.6255, 0.5126, 0.9157], ["Si", 0.8969, 0.6316, 0.8577], ["Si", 0.9469, 0.4435, 0.8967], ["Mg", 0.17, 0.2291, 0.7531], ["Si", 0.6563, 0.9218, 0.7611], ["O", 0.6259, 0.6643, 0.8136], ["Si", 0.5086, 0.9775, 0.8006], ["Mg", 0.0531, 0.8468, 0.6965], ["O", 0.1422, 0.3324, 0.8358], ["Si", 0.5982, 0.0788, 0.8495], ["Mg", 0.5538, 0.5586, 0.8845], ["O", 0.3144, 0.8709, 0.6687], ["N", 0.5012, 0.2105, 0.6684], ["N", 0.9555, 0.0195, 0.9595], ["O", 0.1998, 0.8501, 0.6209], ["O", 0.7905, 0.5915, 0.9611], ["O", 0.6368, 0.4432, 0.7166], ["O", 0.2787, 0.5233, 0.781], ["Mg", 0.1624, 0.9812, 0.6427], ["O", 0.0375, 0.5081, 0.6198], ["Mg", 0.3508, 0.5182, 0.9426], ["O", 0.8322, 0.4434, 0.9186], ["O", 0.0966, 0.5345, 0.9103], ["O", 0.461, 0.4562, 0.8494], ["Si", 0.8255, 0.6219, 0.6543], ["Si", 0.4161, 0.142, 0.7562], ["Mg", 0.0124, 0.0847, 0.694], ["Mg", 0.1574, 0.6575, 0.9415], ["O", 0.5704, 0.8844, 0.7321], ["O", 0.5322, 0.5564, 0.9624], ["Si", 0.1377, 0.4924, 0.7624], ["N", 0.8275, 0.97, 0.714], ["O", 0.253, 0.9577, 0.9173], ["Mg", 0.22, 0.0263, 0.7997], ["O", 0.9048, 0.1367, 0.8111], ["Si", 0.669, 0.6079, 0.9417], ["N", 0.4899, 0.0004, 0.6253], ["Mg", 0.1442, 0.9406, 0.8846], ["O", 0.1625, 0.2384, 0.714], ["O", 0.405, 0.1107, 0.7233], ["O", 0.626, 0.0023, 0.6829], ["N", 0.0564, 0.564, 0.7795], ["O", 0.716, 0.0497, 0.8634], ["O", 0.0174, 0.0167, 0.6209], ["Si", 0.3006, 0.9745, 0.9486], ["O", 0.9802, 0.8601, 0.7347], ["O", 0.8199, 0.025, 0.9128], ["O", 0.8381, 0.2028, 0.6222], ["O", 0.9316, 0.6443, 0.8232], ["O", 0.3906, 0.4139, 0.6848], ["Mg", 0.0075, 0.1992, 0.6336], ["O", 0.7279, 0.5918, 0.8573], ["N", 0.4266, 0.0384, 0.7811], ["O", 0.9848, 0.5237, 0.9644], ["O", 0.4823, 0.5146, 0.6221], ["Mg", 0.7935, 0.643, 0.796], ["O", 0.1722, 0.8276, 0.9632], ["O", 0.2691, 0.938, 0.8553], ["Si", 0.8751, 0.9119, 0.6426], ["O", 0.7913, 0.5727, 0.7603], ["Si", 0.4522, 0.7292, 0.8913], ["O", 0.0431, 0.3109, 0.769], ["Mg", 0.6931, 0.0263, 0.6438], ["O", 0.6573, 0.9054, 0.962], ["Mg", 0.678, 0.3791, 0.6844], ["Mg", 0.005, 0.7008, 0.7498], ["Mg", 0.4571, 0.0259, 0.6915], ["Mg", 0.47, 0.3869, 0.6504], ["O", 0.5694, 0.7432, 0.8693], ["Mg", 0.8415, 0.3997, 0.6328], ["Si", 0.3824, 0.1164, 0.8586], ["O", 0.9153, 0.5005, 0.8678], ["Si", 0.6052, 0.5294, 0.8328], ["Si", 0.3324, 0.8439, 0.6368], ["N", 0.4558, 0.9827, 0.9594], ["N", 0.1989, 0.6913, 0.8273], ["Si", 0.3092, 0.8148, 0.8487], ["O", 0.559, 0.3028, 0.7632], ["N", 0.4738, 0.9149, 0.8352], ["O", 0.2837, 0.158, 0.7668], ["N", 0.5529, 0.8581, 0.789], ["Mg", 0.2315, 0.4263, 0.6995], ["O", 0.3282, 0.7462, 0.8771], ["O", 0.2147, 0.3418, 0.9606], ["Si", 0.8057, 0.9379, 0.9413], ["O", 0.1567, 0.0393, 0.6803], ["Si", 0.4958, 0.1601, 0.6353], ["O", 0.7113, 0.3233, 0.9657], ["O", 0.1581, 0.4987, 0.7291], ["O", 0.8204, 0.5906, 0.6203], ["O", 0.1179, 0.0967, 0.8231], ["O", 0.3516, 0.1586, 0.6222], ["Si", 0.1773, 0.5202, 0.6352], ["Mg", 0.5607, 0.2529, 0.8043], ["N", 0.5406, 0.1592, 0.8691], ["O", 0.982, 0.0642, 0.7632], ["Si", 0.8499, 0.1181, 0.8843], ["Si", 0.0288, 0.1649, 0.8335], ["O", 0.7488, 0.8395, 0.763], ["O", 0.4042, 0.5782, 0.9051], ["O", 0.9653, 0.1067, 0.8649], ["O", 0.6474, 0.4491, 0.8111], ["Si", 0.6335, 0.4656, 0.7493], ["O", 0.1729, 0.3749, 0.6221], ["Si", 0.8277, 0.4625, 0.951], ["Mg", 0.1794, 0.5043, 0.8176], ["Si", 0.0818, 0.6854, 0.8041], ["N", 0.9181, 0.8017, 0.659], ["Mg", 0.4863, 0.6359, 0.7787], ["O", 0.6427, 0.133, 0.8158], ["O", 0.7493, 0.7738, 0.9348], ["N", 0.3217, 0.6836, 0.6265], ["Mg", 0.1524, 0.1558, 0.947], ["O", 0.2922, 0.1098, 0.9626], ["O", 0.2753, 0.1525, 0.8752], ["O", 0.6351, 0.2918, 0.6197]]}, "structure_after_r2scan": {"lattice_angstrom": [[9.567, 5.524, 0.0], [-9.567, 5.524, 0.0], [0.0, 0.0, 48.05]], "sites_fractional": [["Ga", 0.0112, 0.5048, 0.5814], ["Ga", 0.1725, 0.8353, 0.582], ["Ga", 0.005, 0.0003, 0.5825], ["Ga", 0.176, 0.3436, 0.5828], ["Ga", 0.3413, 0.6728, 0.5858], ["Ga", 0.3401, 0.1686, 0.5836], ["Ga", 0.5034, 0.5048, 0.5855], ["Ga", 0.6804, 0.8357, 0.5878], ["Ga", 0.5044, 0.9999, 0.5846], ["Ga", 0.6649, 0.33, 0.5818], ["Ga", 0.8337, 0.6569, 0.5852], ["Ga", 0.8356, 0.1718, 0.5837], ["N", 0.1754, 0.6714, 0.5694], ["N", 0.3391, 0.003, 0.5696], ["N", 0.1731, 0.1716, 0.5716], ["N", 0.3391, 0.5078, 0.5703], ["N", 0.5105, 0.835, 0.5723], ["N", 0.5023, 0.3379, 0.5703], ["N", 0.6735, 0.6683, 0.5715], ["N", 0.8395, 0.0048, 0.5711], ["N", 0.6679, 0.1641, 0.5696], ["N", 0.8375, 0.4942, 0.5699], ["N", 0.0006, 0.8298, 0.5713], ["N", 0.0051, 0.3339, 0.5696], ["Ga", 0.1687, 0.6674, 0.5294], ["Ga", 0.3349, 0.0008, 0.5296], ["Ga", 0.1679, 0.1678, 0.5302], ["Ga", 0.3347, 0.502, 0.5301], ["Ga", 0.5017, 0.8332, 0.5312], ["Ga", 0.5001, 0.3347, 0.5299], ["Ga", 0.6674, 0.6673, 0.5309], ["Ga", 0.8328, 1.0, 0.5305], ["Ga", 0.6665, 0.1656, 0.5296], ["Ga", 0.8337, 0.4995, 0.5296], ["Ga", 0.9993, 0.8319, 0.5302], ["Ga", 0.0002, 0.3327, 0.5295], ["N", 0.0, 0.5, 0.5166], ["N", 0.1667, 0.8333, 0.5166], ["N", 0.0, 0.0, 0.5166], ["N", 0.1667, 0.3333, 0.5166], ["N", 0.3333, 0.6667, 0.5166], ["N", 0.3333, 0.1667, 0.5166], ["N", 0.5, 0.5, 0.5166], ["N", 0.6667, 0.8333, 0.5166], ["N", 0.5, 0.0, 0.5166], ["N", 0.6667, 0.3333, 0.5166], ["N", 0.8333, 0.6667, 0.5166], ["N", 0.8333, 0.1667, 0.5166], ["Ga", 0.0, 0.5, 0.4758], ["Ga", 0.1667, 0.8333, 0.4758], ["Ga", 0.0, 0.0, 0.4758], ["Ga", 0.1667, 0.3333, 0.4758], ["Ga", 0.3333, 0.6667, 0.4758], ["Ga", 0.3333, 0.1667, 0.4758], ["Ga", 0.5, 0.5, 0.4758], ["Ga", 0.6667, 0.8333, 0.4758], ["Ga", 0.5, 0.0, 0.4758], ["Ga", 0.6667, 0.3333, 0.4758], ["Ga", 0.8333, 0.6667, 0.4758], ["Ga", 0.8333, 0.1667, 0.4758], ["N", 0.1667, 0.6667, 0.4625], ["N", 0.3333, 1.0, 0.4625], ["N", 0.1667, 0.1667, 0.4625], ["N", 0.3333, 0.5, 0.4625], ["N", 0.5, 0.8333, 0.4625], ["N", 0.5, 0.3333, 0.4625], ["N", 0.6667, 0.6667, 0.4625], ["N", 0.8333, 1.0, 0.4625], ["N", 0.6667, 0.1667, 0.4625], ["N", 0.8333, 0.5, 0.4625], ["N", 0.0, 0.8333, 0.4625], ["N", 1.0, 0.3333, 0.4625], ["Ga", 0.1667, 0.6667, 0.4218], ["Ga", 0.3333, 1.0, 0.4218], ["Ga", 0.1667, 0.1667, 0.4218], ["Ga", 0.3333, 0.5, 0.4218], ["Ga", 0.5, 0.8333, 0.4218], ["Ga", 0.5, 0.3333, 0.4218], ["Ga", 0.6667, 0.6667, 0.4218], ["Ga", 0.8333, 1.0, 0.4218], ["Ga", 0.6667, 0.1667, 0.4218], ["Ga", 0.8333, 0.5, 0.4218], ["Ga", 0.0, 0.8333, 0.4218], ["Ga", 1.0, 0.3333, 0.4218], ["N", 0.0, 0.5, 0.4084], ["N", 0.1667, 0.8333, 0.4084], ["N", 0.0, 0.0, 0.4084], ["N", 0.1667, 0.3333, 0.4084], ["N", 0.3333, 0.6667, 0.4084], ["N", 0.3333, 0.1667, 0.4084], ["N", 0.5, 0.5, 0.4084], ["N", 0.6667, 0.8333, 0.4084], ["N", 0.5, 0.0, 0.4084], ["N", 0.6667, 0.3333, 0.4084], ["N", 0.8333, 0.6667, 0.4084], ["N", 0.8333, 0.1667, 0.4084], ["Ga", 0.0, 0.5, 0.3677], ["Ga", 0.1667, 0.8333, 0.3677], ["Ga", 0.0, 0.0, 0.3677], ["Ga", 0.1667, 0.3333, 0.3677], ["Ga", 0.3333, 0.6667, 0.3677], ["Ga", 0.3333, 0.1667, 0.3677], ["Ga", 0.5, 0.5, 0.3677], ["Ga", 0.6667, 0.8333, 0.3677], ["Ga", 0.5, 0.0, 0.3677], ["Ga", 0.6667, 0.3333, 0.3677], ["Ga", 0.8333, 0.6667, 0.3677], ["Ga", 0.8333, 0.1667, 0.3677], ["N", 0.1667, 0.6667, 0.3544], ["N", 0.3333, 1.0, 0.3544], ["N", 0.1667, 0.1667, 0.3544], ["N", 0.3333, 0.5, 0.3544], ["N", 0.5, 0.8333, 0.3544], ["N", 0.5, 0.3333, 0.3544], ["N", 0.6667, 0.6667, 0.3544], ["N", 0.8333, 1.0, 0.3544], ["N", 0.6667, 0.1667, 0.3544], ["N", 0.8333, 0.5, 0.3544], ["N", 0.0, 0.8333, 0.3544], ["N", 1.0, 0.3333, 0.3544], ["H", 0.3333, 1.0, 0.3332], ["H", 0.1667, 0.1667, 0.3332], ["H", 0.3333, 0.5, 0.3332], ["H", 0.5, 0.8333, 0.3332], ["H", 0.6667, 0.6667, 0.3332], ["H", 0.6667, 0.1667, 0.3332], ["H", 0.8333, 0.5, 0.3332], ["H", 0.0, 0.8333, 0.3332], ["H", 1.0, 0.3333, 0.3332], ["Ga", 0.9969, 0.5024, 0.0018], ["Ga", 0.1619, 0.8302, 0.0018], ["Ga", 0.9879, 0.9977, 0.997], ["Ga", 0.1707, 0.3341, 0.9977], ["Ga", 0.331, 0.6704, 0.998], ["Ga", 0.3246, 0.1603, 0.9997], ["Ga", 0.4995, 0.5056, 0.9998], ["Ga", 0.6598, 0.8396, 0.0009], ["Ga", 0.4895, 0.999, 0.9984], ["Ga", 0.6642, 0.3292, 0.0016], ["Ga", 0.8283, 0.6609, 0.0008], ["Ga", 0.8294, 0.1656, 0.0049], ["N", 0.1644, 0.6647, 0.0143], ["N", 0.3282, 0.9996, 0.0146], ["N", 0.1592, 0.1629, 0.0124], ["N", 0.3322, 0.5027, 0.0128], ["N", 0.4947, 0.8355, 0.0138], ["N", 0.4953, 0.3327, 0.0115], ["N", 0.6677, 0.6735, 0.0129], ["N", 0.8275, 0.9992, 0.0146], ["N", 0.6597, 0.1603, 0.014], ["N", 0.8288, 0.4986, 0.0153], ["N", 0.9926, 0.8319, 0.0121], ["N", 0.0001, 0.3335, 0.0118], ["Ga", 0.1678, 0.6669, 0.0543], ["Ga", 0.3334, 0.0003, 0.0544], ["Ga", 0.1654, 0.166, 0.0531], ["Ga", 0.3329, 0.5009, 0.0533], ["Ga", 0.4987, 0.8336, 0.0538], ["Ga", 0.4985, 0.333, 0.0534], ["Ga", 0.6671, 0.6679, 0.0539], ["Ga", 0.8331, 0.9987, 0.0548], ["Ga", 0.6642, 0.1647, 0.0546], ["Ga", 0.8331, 0.5004, 0.055], ["Ga", 0.999, 0.8337, 0.0534], ["Ga", 0.0019, 0.3343, 0.054], ["N", 0.0, 0.5, 0.0674], ["N", 0.1667, 0.8333, 0.0674], ["N", 0.0, 0.0, 0.0674], ["N", 0.1667, 0.3333, 0.0674], ["N", 0.3333, 0.6667, 0.0674], ["N", 0.3333, 0.1667, 0.0674], ["N", 0.5, 0.5, 0.0674], ["N", 0.6667, 0.8333, 0.0674], ["N", 0.5, 0.0, 0.0674], ["N", 0.6667, 0.3333, 0.0674], ["N", 0.8333, 0.6667, 0.0674], ["N", 0.8333, 0.1667, 0.0674], ["Ga", 0.0, 0.5, 0.1081], ["Ga", 0.1667, 0.8333, 0.1081], ["Ga", 0.0, 0.0, 0.1081], ["Ga", 0.1667, 0.3333, 0.1081], ["Ga", 0.3333, 0.6667, 0.1081], ["Ga", 0.3333, 0.1667, 0.1081], ["Ga", 0.5, 0.5, 0.1081], ["Ga", 0.6667, 0.8333, 0.1081], ["Ga", 0.5, 0.0, 0.1081], ["Ga", 0.6667, 0.3333, 0.1081], ["Ga", 0.8333, 0.6667, 0.1081], ["Ga", 0.8333, 0.1667, 0.1081], ["N", 0.1667, 0.6667, 0.1214], ["N", 0.3333, 1.0, 0.1214], ["N", 0.1667, 0.1667, 0.1214], ["N", 0.3333, 0.5, 0.1214], ["N", 0.5, 0.8333, 0.1214], ["N", 0.5, 0.3333, 0.1214], ["N", 0.6667, 0.6667, 0.1214], ["N", 0.8333, 1.0, 0.1214], ["N", 0.6667, 0.1667, 0.1214], ["N", 0.8333, 0.5, 0.1214], ["N", 0.0, 0.8333, 0.1214], ["N", 1.0, 0.3333, 0.1214], ["Ga", 0.1667, 0.6667, 0.1622], ["Ga", 0.3333, 1.0, 0.1622], ["Ga", 0.1667, 0.1667, 0.1622], ["Ga", 0.3333, 0.5, 0.1622], ["Ga", 0.5, 0.8333, 0.1622], ["Ga", 0.5, 0.3333, 0.1622], ["Ga", 0.6667, 0.6667, 0.1622], ["Ga", 0.8333, 1.0, 0.1622], ["Ga", 0.6667, 0.1667, 0.1622], ["Ga", 0.8333, 0.5, 0.1622], ["Ga", 0.0, 0.8333, 0.1622], ["Ga", 1.0, 0.3333, 0.1622], ["N", 0.0, 0.5, 0.1755], ["N", 0.1667, 0.8333, 0.1755], ["N", 0.0, 0.0, 0.1755], ["N", 0.1667, 0.3333, 0.1755], ["N", 0.3333, 0.6667, 0.1755], ["N", 0.3333, 0.1667, 0.1755], ["N", 0.5, 0.5, 0.1755], ["N", 0.6667, 0.8333, 0.1755], ["N", 0.5, 0.0, 0.1755], ["N", 0.6667, 0.3333, 0.1755], ["N", 0.8333, 0.6667, 0.1755], ["N", 0.8333, 0.1667, 0.1755], ["Ga", 0.0, 0.5, 0.2162], ["Ga", 0.1667, 0.8333, 0.2162], ["Ga", 0.0, 0.0, 0.2162], ["Ga", 0.1667, 0.3333, 0.2162], ["Ga", 0.3333, 0.6667, 0.2162], ["Ga", 0.3333, 0.1667, 0.2162], ["Ga", 0.5, 0.5, 0.2162], ["Ga", 0.6667, 0.8333, 0.2162], ["Ga", 0.5, 0.0, 0.2162], ["Ga", 0.6667, 0.3333, 0.2162], ["Ga", 0.8333, 0.6667, 0.2162], ["Ga", 0.8333, 0.1667, 0.2162], ["N", 0.1667, 0.6667, 0.2295], ["N", 0.3333, 1.0, 0.2295], ["N", 0.1667, 0.1667, 0.2295], ["N", 0.3333, 0.5, 0.2295], ["N", 0.5, 0.8333, 0.2295], ["N", 0.5, 0.3333, 0.2295], ["N", 0.6667, 0.6667, 0.2295], ["N", 0.8333, 1.0, 0.2295], ["N", 0.6667, 0.1667, 0.2295], ["N", 0.8333, 0.5, 0.2295], ["N", 0.0, 0.8333, 0.2295], ["N", 1.0, 0.3333, 0.2295], ["H", 0.3333, 1.0, 0.2508], ["H", 0.1667, 0.1667, 0.2508], ["H", 0.3333, 0.5, 0.2508], ["H", 0.5, 0.8333, 0.2508], ["H", 0.6667, 0.6667, 0.2508], ["H", 0.6667, 0.1667, 0.2508], ["H", 0.8333, 0.5, 0.2508], ["H", 0.0, 0.8333, 0.2508], ["H", 1.0, 0.3333, 0.2508], ["O", 0.7448, 0.0816, 0.7646], ["Mg", 0.046, 0.5519, 0.6944], ["O", 0.9645, 0.7566, 0.8763], ["N", 0.7168, 0.8499, 0.627], ["Si", 0.4826, 0.8507, 0.9483], ["O", 0.5846, 0.7334, 0.6885], ["Si", 0.8999, 0.1479, 0.7776], ["Mg", 0.5786, 0.8002, 0.8306], ["Mg", 0.5756, 0.6695, 0.6484], ["O", 0.6588, 0.5501, 0.6647], ["O", 0.0709, 0.7019, 0.7155], ["O", 0.5236, 0.5255, 0.7504], ["O", 0.1497, 0.4846, 0.6685], ["N", 0.8713, 0.5005, 0.6692], ["Mg", 0.3136, 0.1982, 0.6991], ["Si", 0.6512, 0.8883, 0.7032], ["Mg", 0.5579, 0.5514, 0.7031], ["O", 0.3671, 0.167, 0.8281], ["O", 0.5129, 0.8463, 0.9158], ["Mg", 0.2723, 0.266, 0.8446], ["N", 0.3481, 0.6908, 0.959], ["O", 0.0843, 0.8136, 0.7893], ["O", 0.894, 0.2754, 0.8931], ["O", 0.8981, 0.0465, 0.661], ["Si", 0.872, 0.9151, 0.7434], ["O", 0.6184, 0.5112, 0.916], ["Si", 0.8803, 0.622, 0.8579], ["Si", 0.9364, 0.4399, 0.8965], ["Mg", 0.158, 0.2237, 0.7546], ["Si", 0.6402, 0.9098, 0.7618], ["O", 0.6032, 0.6469, 0.8133], ["Si", 0.4944, 0.9677, 0.8015], ["Mg", 0.0404, 0.8391, 0.7], ["O", 0.1286, 0.3245, 0.8353], ["Si", 0.5821, 0.0681, 0.8508], ["Mg", 0.5444, 0.5535, 0.8845], ["O", 0.3043, 0.8731, 0.6675], ["N", 0.5053, 0.2053, 0.6687], ["N", 0.9531, 0.0211, 0.9598], ["O", 0.2002, 0.848, 0.6199], ["O", 0.7846, 0.5885, 0.9614], ["O", 0.631, 0.4317, 0.7171], ["O", 0.2623, 0.5061, 0.7793], ["Mg", 0.1494, 0.9495, 0.6474], ["O", 0.0371, 0.5032, 0.6198], ["Mg", 0.3459, 0.5169, 0.9427], ["O", 0.8243, 0.4438, 0.9186], ["O", 0.0866, 0.5337, 0.9096], ["O", 0.4448, 0.4438, 0.8505], ["Si", 0.8266, 0.615, 0.6548], ["Si", 0.4038, 0.1322, 0.757], ["Mg", 0.0053, 0.0785, 0.6958], ["Mg", 0.1545, 0.6634, 0.9396], ["O", 0.5579, 0.8683, 0.7322], ["O", 0.5292, 0.5586, 0.9626], ["Si", 0.1201, 0.482, 0.7619], ["N", 0.8184, 0.9586, 0.7148], ["O", 0.2425, 0.9384, 0.9176], ["Mg", 0.2058, 0.0178, 0.8004], ["O", 0.8887, 0.131, 0.8112], ["Si", 0.6651, 0.6076, 0.9417], ["N", 0.4902, 0.9963, 0.6251], ["Mg", 0.1287, 0.9255, 0.8853], ["O", 0.1557, 0.2341, 0.7153], ["O", 0.3963, 0.1009, 0.724], ["O", 0.6178, 0.9884, 0.6831], ["N", 0.0463, 0.5572, 0.7802], ["O", 0.7021, 0.0451, 0.8654], ["O", 0.0181, 0.0103, 0.6217], ["Si", 0.2961, 0.9706, 0.9485], ["O", 0.967, 0.8492, 0.7375], ["O", 0.816, 0.0242, 0.9134], ["O", 0.8418, 0.1961, 0.6226], ["O", 0.9181, 0.6377, 0.8238], ["O", 0.3845, 0.404, 0.6848], ["Mg", 0.0119, 0.1935, 0.6349], ["O", 0.7119, 0.5833, 0.8572], ["N", 0.4137, 0.0312, 0.7824], ["O", 0.9837, 0.5265, 0.964], ["O", 0.4831, 0.5094, 0.6224], ["Mg", 0.7766, 0.6312, 0.7967], ["O", 0.1686, 0.8269, 0.964], ["O", 0.2526, 0.9262, 0.8557], ["Si", 0.8757, 0.9061, 0.6432], ["O", 0.7791, 0.5607, 0.7613], ["Si", 0.4435, 0.7245, 0.8914], ["O", 0.0216, 0.3023, 0.7682], ["Mg", 0.694, 0.0187, 0.6448], ["O", 0.6544, 0.9038, 0.9622], ["Mg", 0.6791, 0.3748, 0.6849], ["Mg", 0.9962, 0.6919, 0.7516], ["Mg", 0.4526, 0.0211, 0.692], ["Mg", 0.4651, 0.3759, 0.6506], ["O", 0.5572, 0.736, 0.869], ["Mg", 0.8448, 0.3887, 0.6344], ["Si", 0.3647, 0.1047, 0.8597], ["O", 0.8982, 0.4899, 0.8675], ["Si", 0.5866, 0.5153, 0.8331], ["Si", 0.3315, 0.8418, 0.6363], ["N", 0.4527, 0.9814, 0.9593], ["N", 0.1842, 0.6787, 0.8287], ["Si", 0.2948, 0.8039, 0.8497], ["O", 0.5466, 0.293, 0.7637], ["N", 0.4594, 0.903, 0.8362], ["O", 0.2712, 0.1494, 0.7669], ["N", 0.534, 0.8458, 0.7892], ["Mg", 0.2264, 0.4199, 0.7001], ["O", 0.3178, 0.7424, 0.8789], ["O", 0.2119, 0.3398, 0.9606], ["Si", 0.8028, 0.9378, 0.9416], ["O", 0.1492, 0.0307, 0.6828], ["Si", 0.5002, 0.1576, 0.6356], ["O", 0.7133, 0.3222, 0.966], ["O", 0.139, 0.4884, 0.7284], ["O", 0.8223, 0.5901, 0.6205], ["O", 0.0989, 0.0857, 0.8232], ["O", 0.3632, 0.1667, 0.6222], ["Si", 0.1772, 0.5174, 0.6356], ["Mg", 0.543, 0.2395, 0.8053], ["N", 0.5222, 0.147, 0.8702], ["O", 0.9682, 0.0578, 0.7639], ["Si", 0.8397, 0.1154, 0.8848], ["Si", 0.0131, 0.1577, 0.8332], ["O", 0.7353, 0.8304, 0.7644], ["O", 0.3959, 0.5738, 0.9054], ["O", 0.953, 0.1041, 0.865], ["O", 0.6318, 0.4356, 0.8119], ["Si", 0.6232, 0.4538, 0.7497], ["O", 0.1733, 0.372, 0.6223], ["Si", 0.8256, 0.4628, 0.951], ["Mg", 0.1639, 0.4945, 0.8165], ["Si", 0.07, 0.677, 0.8052], ["N", 0.9194, 0.7959, 0.6597], ["Mg", 0.47, 0.6215, 0.7776], ["O", 0.6272, 0.1221, 0.8172], ["O", 0.7493, 0.7739, 0.9354], ["N", 0.3196, 0.681, 0.6265], ["Mg", 0.1485, 0.1554, 0.9456], ["O", 0.2873, 0.1073, 0.9618], ["O", 0.2564, 0.138, 0.877], ["O", 0.6423, 0.2871, 0.6199]]}, "definitions": "The barrier for holes is the channel's valence edge less the insulator's, and that for electrons is the insulator's conduction edge less the channel's. By our own rule, the glass's valence edge passes over one filled level for every 20 anions, which in oxides usually puts it 0.2 to 0.7 eV under the highest, and with nitrogen can put it further. Its conduction edge passes over up to as many empty levels that are spread over fewer than ten atoms.", "run_times": ["r²SCAN and HSE06 on the channel's crystal (4 atoms): 11 s on 16 vCPUs (Intel Xeon).", "melt, quench and vibrations of the glass with PET-MAD, 6 runs (123 atoms): 3,328 to 4,312 s each on 4 vCPUs (AMD EPYC).", "r²SCAN relaxation of the glass in the DFT code, 6 runs (123 atoms): 94 to 360 s each on 16 vCPUs (AMD EPYC, Intel Xeon).", "levels of the glass in the DFT code, once with HSE06 and twice with dielectric-dependent PBE0, 6 runs (123 atoms): 238 to 524 s each on 16 vCPUs (AMD EPYC, Intel Xeon).", "melt and quench of the insulator on the channel with PET-MAD, 10 runs (309 atoms): 754 to 1,871 s each on 16 vCPUs (AMD EPYC, Intel Xeon).", "r²SCAN relaxation of the stack in the DFT code, 10 runs (399 atoms): 412 to 1,159 s each on 16 vCPUs (AMD EPYC, Intel Xeon)."]}